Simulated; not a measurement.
{"formula": "TaPt8Ga2", "space_group": "C2/m", "property": "orbital make-up of the electronic states", "method": {"name": "r²SCAN, with Löwdin's projections of the states", "program": "our DFT code", "known_error": "In our tests on 61 crystals, our DFT code and VASP agreed within 0.05 eV on a centre and 1 point on a share nine times in ten, but another choice of orbitals often changes a share by 10 to 60% of itself, and typically moves a centre by 0.1 eV, or by 0.3 for an early metal's d and 0.7 for a metal's p."}, "notes": ["Our DFT code projects the states on free atoms' orbitals, made orthogonal by Löwdin's method, and our own script averages over energy, so counts and shares are approximate.", "A shell's centre is the mean energy of the middle 80% of its filled states, over all its element's atoms, and its marks are the means around their 10% and 90% points. Its count includes its share of the bonds, so a formally empty shell has one too.", "Energies are from the Fermi level, and states are counted down to −12 eV, or −17 for Ta 5d, Ga 4s and Ga 4p. A shell may have gaps between its marks, so its centre is a mean and needn't be a level. Weight in a distant band can pull a mark far out, and the centre too.", "Densities of states are of both spins, and are converged to about 5%, except beside narrow peaks and in dips. Those at the Fermi level are averaged over about 0.1 eV, so beside a steep edge they take in its tail.", "The rest of the states lies in shells that aren't named, such as most elements' outer s, or in no orbital, as between the atoms. Most metals' empty p shells aren't projected on, so their neighbours' counts and shares take in part of that weight.", "These states are calculated without spin–orbit coupling, which would split Pt 5d and Ta 5d."], "structure": {"cell": {"a": 14.097, "b": 4.023, "c": 6.376, "beta": 111.24}, "sites": [["Ta", "2a", 0, 0, 0], ["Pt", "4i", 0.1082, 0, 0.457], ["Pt", "4i", 0.1787, 0, 0.9329], ["Pt", "4i", 0.3555, 0, 0.802], ["Pt", "4i", 0.4605, 0, 0.2715], ["Ga", "4i", 0.2881, 0, 0.3473]], "relaxed_in": "r²SCAN", "starting_structure": "a calculated one from the Alexandria database"}, "values": {"filled_shells": {"Ta 5d": {"electrons_per_atom": 3.7, "centre_eV": -3.66, "lower_mark_eV": -6.3, "upper_mark_eV": -0.7}, "Pt 5d": {"electrons_per_atom": 9.0, "centre_eV": -3.44, "lower_mark_eV": -6.0, "upper_mark_eV": -1.0}, "Ga 4s": {"electrons_per_atom": 1.1, "centre_eV": -7.62, "lower_mark_eV": -10.1, "upper_mark_eV": -2.3}, "Ga 4p": {"electrons_per_atom": 2.3, "centre_eV": -4.64, "lower_mark_eV": -8.0, "upper_mark_eV": -1.1}}, "states_at_the_fermi_level_per_eV_per_atom": 0.68, "mean_states_per_eV_per_atom_in_ranges_from_the_fermi_level": {"−1.5 to 0 eV": 0.85, "−0.3 to 0 eV": 0.89, "0 to 0.3 eV": 0.41, "0 to 1.5 eV": 0.32}, "shares_at_the_fermi_level_percent": {"Pt 5d": 71, "Ta 5d": 8, "Ga 4p": 7, "Ga 4s": 2, "the rest": 11}, "states_at_the_fermi_level_per_eV_per_atom_of_its_element": {"Ta 5d": 0.6, "Pt 5d": 0.67, "Ga 4s": 0.091, "Ga 4p": 0.27}}, "ground_state": {"method": "r²SCAN", "program": "our DFT code", "energy_above_hull_meV_per_atom": 75, "magnetic_order": "none"}, "notes_on_the_results": {"notes": ["Within 1.5 eV of the Fermi level the density of states, per eV and atom and averaged over about 0.1 eV, is highest (1.27) at the lower end of that range. Within 1.5 eV of the Fermi level it is lowest (0.24) at +1.05 eV."]}, "run_times": {"this_property": ["Our DFT code, r²SCAN single point with density of states (11 atoms, 486 k-points, 3,179-point k-mesh for the density of states): 1.8 min on 16 vCPUs (Intel Xeon)."]}}